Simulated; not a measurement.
{"formula": "TbNi(SO4)(OH)3", "space_group": "Pnma", "property": "band gap and magnetic moments under pressure", "method": {"name": "r²SCAN+U (U = 2.4 eV on Ni), from cells of slightly less and more volume with the shape and atoms relaxed, at 0 K", "program": "our DFT code", "known_error": "In our tests of r²SCAN on nine mostly stiff crystals without moments, the gap's dE/d ln V was on average 1.0 eV from the measured one and its dE/dP 7 meV per GPa, though a soft crystal's error per GPa can be many times that, and those tests say nothing of a magnet's slopes; none of those tests used our PAW files with 4f in the core."}, "notes": ["With 4f held in the core, the band edges are those of the other electrons, and the real crystal may have a 4f level between them.", "The remaining notes are on the crystal's structure and ground state.", "Tb is calculated as trivalent, with its 4f electrons held in the core, so their moment and levels are left out. Its PAW file is pslibrary's, regenerated with an added f projector that was set by agreement with VASP.", "Tb's filled 4f level can really lie above the anions' bands, and narrow the gap greatly.", "In our tests on oxides of divalent Mn or Ni, the gap in r²SCAN with a U was mostly too narrow, by up to 1.8 eV.", "r²SCAN+U can choose the wrong magnetic order, or give one to a crystal that really has none."], "values": {"gap_slope_with_pressure_meV_per_GPa": -26.3, "gap_slope_with_log_volume_eV": 2.17, "least_direct_gap_slope_with_log_volume_eV": 2.12, "log_moment_slope_with_log_volume": 0.01, "hydrostatic_bulk_modulus_GPa": 82.6}, "structure": {"cell": {"a": 6.993, "b": 7.228, "c": 10.315}, "sites": [["Tb", "4c", 0.2403, 0.25, 0.1967], ["Ni", "4a", 0, 0, 0], ["H", "4c", 0.2291, 0.25, 0.925], ["H", "8d", 0.0227, 0.0498, 0.7629], ["S", "4c", 0.1205, 0.25, 0.5541], ["O", "4c", 0.0525, 0.25, 0.4171], ["O", "4c", 0.1264, 0.25, 0.9886], ["O", "4c", 0.4607, 0.25, 0.8535], ["O", "8d", 0.0461, 0.5657, 0.8085], ["O", "8d", 0.237, 0.0815, 0.576]], "relaxed_in": "r²SCAN+U (U = 2.4 eV on Ni)", "starting_structure": "a measured one from the Crystallography Open Database"}, "ground_state": {"method": "r²SCAN+U", "program": "our DFT code", "energy_above_hull_meV_per_atom": 0, "band_gap_eV": 4.39, "magnetic_order_without_4f_moments": "antiferromagnetic"}, "notes_on_the_results": {"notes": ["With 2% less and more volume (steps of 0.02 in ln V), and the shape and atoms relaxed, in the same magnetic order, the pressure changes by +1.75 and −1.56 GPa, which is a bulk modulus of 82.6 GPa. Each 1% of volume changes a by 0.24%, b by 0.42% and c by 0.34%.", "The r²SCAN+U gap changes by −45 meV when squeezed and by +42 meV when stretched, so dE/d ln V is 2.17 eV and dE/dP is −26.3 meV per GPa.", "The least direct gap changes by −44 meV when squeezed and by +41 meV when stretched, so its dE/d ln V is 2.12 eV and its dE/dP is −25.6 meV per GPa.", "The integral of the spin density's size, which is 0.16 μB per atom, changes by −0.03% when squeezed and by +0.03% when stretched, so d ln m/d ln V is 0.01."]}, "run_times": {"this_property": ["Our DFT code, r²SCAN+U relaxation in a fixed cell, 6 runs (52 atoms, 90 k-points, spin-polarised): from 95 s (2 steps) to 3.3 min (5 steps) on 16 vCPUs (AMD EPYC), summing to 14 min.", "Our DFT code, r²SCAN+U single point with band energies, 3 runs (52 atoms, 90 k-points, bands at 40 k-points, spin-polarised): 63 to 66 s each on 16 vCPUs (AMD EPYC), summing to 3.2 min.", "Together these used 4.7 vCPU-hours."]}}